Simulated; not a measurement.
{"step": "AlI2* + CuCl* → AlClI2* + Cu*", "face": "θ-CuAl₂(001)", "about": "Part of a network of reactions for the thermal atomic layer deposition of CuAl2 on itself. The slab was cut from the crystal at rev-vdW-DF2's lattice (a = 6.044, c = 4.870 Å), and is 7.1 Å thick, with its lowest 55% of atoms held and Al outermost. In rev-vdW-DF2 it had the lowest surface energy of 29 endings of 9 low-index faces that aren't polar, each in its smallest cell, at chemical potentials midway between those of the film's equilibria with its two neighbouring solids. In rev-vdW-DF2's tests of this slab with Cl, CO and an adatom, a finer k-mesh than the energies' moved an energy of adsorption by up to 0.07 eV (5.8%), a wider cell (where the site was the same) by 0.02 eV (1.8%), and more held layers by 0.10 eV (8.0%), where the percentages are of those energies' mean size. The film is taken to be this form of the crystal, though it may grow in another, or be amorphous.", "method": "Plane-wave PAW DFT in our DFT code. rev-vdW-DF2 made the structures and vibrations, from starts that learned potentials proposed, and r²SCAN+rVV10, optB88-vdW and RPBE are single points on those structures. optB88-vdW is close kin to rev-vdW-DF2, so their agreement shows little, and RPBE has no dispersion, so it binds large fragments too weakly. A star marks what is adsorbed. Each fragment is alone in its cell on a clean face, where a film that grows is crowded and rough. Energies are electronic, with no zero-point energy unless they say so. The slab is Al64Cu24, with its lowest 48 atoms held, in a cell of 1.46 nm² by 25 Å, with a dipole correction. Its k-mesh is 3×3 for structures and 3×3 for energies, which are extrapolated from a Gaussian smearing of 0.2 eV. Each energy had a search for lower electronic states. rev-vdW-DF2's also tested for a magnet, and the other methods have spin only where it found one. Wavenumbers are with the slab held still, so by the reduced mass the stretch of a bond to one of its atoms is too low, by up to about half where that atom is much the lighter. Reactants and products are each at their lowest found, and apart, from runs that aren't among those timed here. For a metal complex that any cycle doses, a whole silane, H2, O2, O3 and N2O, that is only among the forms in which it lands from the gas. Atoms count as bonded within 1.22 times the sum of their covalent radii plus 0.1 Å, and hollows of different stacking aren't told apart.", "search": "The learned potential PET-MAD began 18 scans and 40 guesses with the bonds half made, and refined the lowest, which it also tried at 24 other places. Another learned potential climbed from 32 copies of the lowest tops. DFT tried 4 of the lowest paths, and a lower one may exist. Moves between sites and conformers are taken to be faster than the step. One calculator jumped between all these structures, which is the likely cause of any warning on its trajectory's energy.", "known_errors": ["Against 15 barriers of small molecules on Ru, Rh, Ir and NiAl, derived from measurements (three are those of functionals that match molecular beams, one of them RPBE), the mean absolute error was 0.41 eV (46% of the mean size) in rev-vdW-DF2, 0.50 (55%) in r²SCAN+rVV10, 0.35 (39%) in optB88-vdW and 0.16 (18%) in RPBE. On average rev-vdW-DF2 put the 7 from the gas 0.56 eV (77%) too low, the 5 splittings on the surface 0.29 eV (31%) too low and the 3 recombinations 0.28 eV (22%) too high. In rev-vdW-DF2, 29 differences between them of over 0.2 eV (0.87 on average) were 58% off, and 86% had the right sign. So rev-vdW-DF2 missed our pass mark (0.2 eV and 25%, with differences under 50% off and 85% right in sign). RPBE met it. Trends between faces are barely tested. No measured case had a halogen, a precursor or a large ligand, or was on Mo or a silicide.", "In all 26 whole reactions that were checked against tabulated enthalpies (of metal halides, carbonyls and RuO₄), all four methods put the way from the gaseous precursor to the film too far uphill, by a mean 1.6 to 1.9 eV a molecule (47% to 57% of the mean size). Their spread doesn't show this error, and how it's shared among the steps is unknown.", "A random 162 steps were searched again on PET-MAD alone, about three times as hard and from another seed. In rev-vdW-DF2 its top was over 0.1 eV lower (about 14% of a typical barrier) in 24, and that much higher in 11. Only 10 of the lower ones were converged saddles that lead to the products, and those were at most 0.5 eV lower.", "As a test of the program alone, VASP made r²SCAN+rVV10 single points on the same structures for 1099 steps of smaller fragments without spin. Its barriers differed from our DFT code's by a mean 0.004 eV (0.6% of their mean size), and by at most 0.03."], "outcome": "The top is a saddle that was converged on DFT's forces, with a negative curvature along its mode. DFT relaxations from its two sides gave the structures before and after it. Those could stop at 0.05 eV/Å, so either may be a shelf and no true minimum.", "top_above_the_reactants_eV": {"rev-vdW-DF2": 0.26, "r²SCAN+rVV10": 0.29, "optB88-vdW": 0.29, "RPBE": 0.27, "range": "0.03 eV, 11% of their mean size (0.03 eV without RPBE)"}, "reaction_energy_eV": {"rev-vdW-DF2": 0.02, "r²SCAN+rVV10": -0.06, "optB88-vdW": 0.0, "RPBE": 0.02, "range": "0.08 eV, of values near zero (0.08 eV without RPBE)", "signs": "too near zero to tell"}, "rates": {"about": "By transition-state theory, at kT/h over the highest in free energy of the top and the two sides, with no tunnelling, diffusion or count of equivalent paths. Where two fragments meet, a constant is per site, and is to be multiplied by both coverages. The adsorbate's atoms vibrate harmonically on a rigid slab, with imaginary modes and those under 50 cm⁻¹ raised to that, which understates the entropy of what is loosely bound.", "°C": [200, 300, 400], "forward": {"rev-vdW-DF2_zero_point_change_to_the_top_eV": -0.02, "rev-vdW-DF2_prefactor_over_the_top_at_300_°C_per_s": "5.0e+12", "log10_rate_constant_per_s": {"rev-vdW-DF2": [10.1, 10.6, 10.9], "r²SCAN+rVV10": [9.8, 10.3, 10.7], "optB88-vdW": [9.7, 10.3, 10.6], "RPBE": [10.0, 10.5, 10.8], "range": [0.4, 0.3, 0.3], "range_without_RPBE": [0.4, 0.3, 0.3]}}, "backward": {"rev-vdW-DF2_zero_point_change_to_the_top_eV": -0.02, "rev-vdW-DF2_prefactor_over_the_top_at_300_°C_per_s": "5.8e+12", "log10_rate_constant_per_s": {"rev-vdW-DF2": [10.4, 10.9, 11.2], "r²SCAN+rVV10": [9.3, 9.9, 10.4], "optB88-vdW": [9.8, 10.4, 10.8], "RPBE": [10.3, 10.8, 11.1], "range": [1.1, 1.0, 0.8], "range_without_RPBE": [1.1, 1.0, 0.8]}}}, "in_rev-vdW-DF2": {"apart": {"AlI2*": "Al to 2 Al; I to 1 Al (×2)", "CuCl*": "Cu to 4 Al and 1 Cu; Cl to 1 Al", "AlClI2*": "Al to 1 Al; I to 1 Al (×2)", "Cu*": "Cu to 4 Al and 2 Cu"}, "along_the_path": {"before": {"eV_against_the_top_on_the_structures_mesh": -0.23, "parting_Cu4–Cl5_Å": 2.56, "forming_Al1–Cl5_Å": 3.87, "bonded": "Al to 3 Al; I to 1 Al; Cu to 3 Al; Cl to 1 Al"}, "top": {"eV_against_the_top_on_the_structures_mesh": 0.0, "parting_Cu4–Cl5_Å": 3.16, "forming_Al1–Cl5_Å": 2.9, "bonded": "Al to 3 Al; I to 1 Al; Cu to 3 Al; Cl to 1 Al"}, "after": {"eV_against_the_top_on_the_structures_mesh": -0.28, "parting_Cu4–Cl5_Å": 3.68, "forming_Al1–Cl5_Å": 2.27, "bonded": "Al to 1 Al; I to 1 Al; Cu to 3 Al; Cl to 1 Al"}}, "at_the_top": {"bonds_to_the_slab_Å": {"Al1–Al(s)": [2.56, 2.99, 3.15], "I2–Al(s)": [3.0], "Cu4–Al(s)": [2.45, 2.45, 2.53], "Cl5–Al(s)": [2.27]}, "own_bonds_Å": {"Al1–I2": 2.63, "Al1–I3": 2.68, "Al1–Cu4": 2.63, "I3–Cu4": 2.64}, "bader_charge_e": -1.94, "bader_charges_e": {"Al1": 0.92, "I2": -0.69, "I3": -0.55, "Cu4": -0.78, "Cl5": -0.83}, "work_function_eV": {"clean": 4.06, "with_it": 4.47}, "largest_move_of_a_slab_atom_Å": 0.35, "wavenumbers_cm-1": "104i 24 29 36 50 66 81 88 94 97 117 175 234 269 325", "structure_Å": "Al1 0.00 0.00 2.15; I2 2.46 0.06 3.09; I3 -1.84 0.43 4.06; Cu4 -2.46 -0.87 1.84; Cl5 -0.11 -2.88 2.50; Al(s) 2.14 0.50 0.14; Al(s) -1.04 -0.55 -0.12; Al(s) 0.17 2.32 0.04; Al(s) -3.93 0.38 0.21; Al(s) -3.12 -2.55 0.18; Al(s) 0.09 -3.49 0.33"}}, "doubts": ["Some of these results are doubtful; see the notes after them."], "notes_on_the_results": {"doubts": ["Cu* moves distant atoms of the slab by up to 0.63 Å, so its energy may include a change of the face itself."]}, "run_times": ["a search for a fragment's poses with the learned potential PET-MAD (91 atoms): 313 s on 16 vCPUs (AMD EPYC).", "a search for a step's saddles with the learned potential PET-MAD (93 atoms): 1,436 s on 16 vCPUs (AMD EPYC).", "rev-vdW-DF2 search for a saddle and its ends in our DFT code, with the learned potential PET-MAD choosing the steps, 2 runs (93 atoms): 812 to 1,109 s each on 16 vCPUs (AMD EPYC).", "rev-vdW-DF2 relaxation of a slab in our DFT code (88 atoms): 45 s on 16 vCPUs (AMD EPYC).", "rev-vdW-DF2 single point on a slab in our DFT code, with a search for lower electronic states, 3 runs (88 to 93 atoms): 29 to 423 s each on 16 vCPUs (AMD EPYC).", "r²SCAN+rVV10 single point on a slab in our DFT code, with a search for lower electronic states, 2 runs (88 to 93 atoms): 112 to 192 s each on 16 vCPUs (AMD EPYC).", "optB88-vdW single point on a slab in our DFT code, with a search for lower electronic states, 2 runs (88 to 93 atoms): 32 to 72 s each on 16 vCPUs (AMD EPYC).", "RPBE single point on a slab in our DFT code, with a search for lower electronic states, 2 runs (88 to 93 atoms): 34 to 89 s each on 16 vCPUs (AMD EPYC).", "searches for saddles and their ends with a learned potential, and not DFT (93 atoms): 13 s on one shared H100.", "rev-vdW-DF2 force constants of an adsorbate by finite differences in our DFT code (93 atoms): 956 s on 16 vCPUs (AMD EPYC)."]}